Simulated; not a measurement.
{"series": "The residual resistivity of ZrN (rock salt) with F on sites of N", "what_changes": "their number", "about": "These values are gathered from the members' own records, and the series may have further members that aren't given here. A pair of members is compared in the methods that have both. The methods disagree on it if two put it in opposite orders, each by more than any stated margin, and it's otherwise too close to tell if one is within that margin. Signs are counted likewise. A percentage is null where the mean size is within the margin. Agreement between methods doesn't show that they're right.", "quantities": [{"quantity": "the residual resistivity, in µΩ·cm", "methods_and_checks": ["The Kubo–Greenwood formula on plane-wave DFT in VASP, with our own extrapolation from an added scattering rate η to none, in three random supercells of about 200 sites, with their atoms at rest after relaxations by a learned potential and then PBEsol. The cells' scatter leaves a value unsure by several per cent or more, in all the methods alike, so close members' order is unsure. We didn't calculate whether a crystal would hold so much disorder. We compared about 680 of our results with about 3 defects for each 100 sites, in PBEsol, with the dilute limit by another method and program, which they needn't match exactly. In hosts with ample carriers, about 530 defects with no spin gave a median of 0.99 times that limit, with four fifths between 0.78 and 1.22 times, and all between 0.3 and 2.5. Another 70 weak scatterers, whose limit is under 5 µΩ·cm, gave 0.8 to 2.3 times, and 34 that were run with spin 0.2 to 1.9. In semimetals and other hosts with few carriers, 46 gave 0.1 to 3.3 times. That leaves out the cases that we call unresolved and ten whose guests lay in another place, and no larger amount was compared. The functionals share these errors, so their spread is no bound on them. This method narrowly passed its lab check on crystals. r²SCAN (or PBEsol, for three with moments) was off by a factor of 1.32 on average, where our limit for passing is 1.35, against the measured residual resistivities of 21 crystals with 2 to 26% of vacancies or solutes. It gave 0.6 to 1.3 times the measured value, but 3.5 times for one nitride whose perfect crystal is unstable. It put in the right order all ten pairs that differ only in amount, and whose measured values differ by over 20%. None had interstitials or exchanged atoms, and none was of NiAl, TiN, Ru, Mo, Rh or Ir."], "members": [{"member": "2.9 for each 100 of all its sites, which is 6% of its N sites", "r²SCAN": 25.0, "PBEsol": 25.2, "LDA": 25.1}, {"member": "12.0 for each 100 of all its sites, which is 24% of its N sites", "note": "In the relaxation up to 15 of a cell's atoms on sites moved by over 0.6 Å, so many of its defects may have changed their form, and the name says only how they began.", "r²SCAN": 126.0, "PBEsol": 123.0, "LDA": 123.0}], "agreement": {"margin": 2.0, "all methods": {"on_each_member's_sign": {"agree": 2, "disagree": 0}, "on_each_pair's_order": {"agree": 1, "disagree": 0}}, "PBEsol against r²SCAN": {"on_each_member's_sign": {"agree": 2, "disagree": 0}, "on_each_pair's_order": {"agree": 1, "disagree": 0}, "mean_difference": -1.4, "mean_absolute_difference_as_percent_of_the_mean_size": 2.1, "mean_absolute_difference_in_changes_between_members_as_percent_of_their_mean_size": 3.2}, "LDA against r²SCAN": {"on_each_member's_sign": {"agree": 2, "disagree": 0}, "on_each_pair's_order": {"agree": 1, "disagree": 0}, "mean_difference": -1.45, "mean_absolute_difference_as_percent_of_the_mean_size": 2.1, "mean_absolute_difference_in_changes_between_members_as_percent_of_their_mean_size": 3.1}}}]}